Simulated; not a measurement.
{"fragment": "TiH(CH3)Cl2", "formula": "TiCH4Cl2", "face": "Al₃Ti(110)", "about": "Part of a network of reactions for the thermal atomic layer deposition of Al3Ti on itself. The slab was cut from the crystal at rev-vdW-DF2's lattice (a = 3.833, c = 8.610 Å), and is 8.1 Å thick, with its lowest 57% of atoms held and Al outermost. In rev-vdW-DF2 it had the lowest surface energy of 23 endings of 9 low-index faces that aren't polar, each in its smallest cell, at chemical potentials midway between those of the film's equilibria with its two neighbouring solids. In rev-vdW-DF2's tests of this slab with Cl, CO and an adatom, a finer k-mesh than the energies' moved an energy of adsorption by up to 0.03 eV (1.9%), a wider cell (where the site was the same) by 0.007 eV (0.5%), and more held layers by 0.07 eV (4.5%), where the percentages are of those energies' mean size.", "method": "Plane-wave PAW DFT. rev-vdW-DF2 made the structures and vibrations, from starts that learned potentials proposed, and r²SCAN+rVV10, optB88-vdW and RPBE are single points on those structures. optB88-vdW is close kin to rev-vdW-DF2, so their agreement shows little, and RPBE has no dispersion, so it binds large fragments too weakly. A star marks what is adsorbed. Each fragment is alone in its cell on a clean face, where a film that grows is crowded and rough. Energies are electronic, with no zero-point energy unless they say so. The slab is Al66Ti18, with its lowest 48 atoms held, in a cell of 1.40 nm² by 25 Å, with a dipole correction. Its k-mesh is 2×2 shifted for structures and 3×3 shifted for energies, which are extrapolated from a Gaussian smearing of 0.2 eV. Each energy had a search for lower electronic states. rev-vdW-DF2's also tested for a magnet, and the other methods have spin only where it found one. Free molecules and solids were relaxed in rev-vdW-DF2 too, in cells and meshes of their own, and each method has one cutoff for them and the slab. Atoms count as bonded within 1.22 times the sum of their covalent radii plus 0.1 Å, and hollows of different stacking aren't told apart. Wavenumbers are with the slab held still, so by the reduced mass the stretch of a bond to one of its atoms is too low, by up to about half where that atom is much the lighter.", "search": "The learned potential PET-MAD relaxed 112 starts, which were made by docking it at random sites. It then tried 64 changes to the lowest. Another learned potential relaxed 144 more starts. DFT relaxed 2 of the proposed structures.", "known_errors": ["Against 9 binding energies of H, O and small molecules on Ru, Rh and Ir, derived from measurements, the mean absolute error was 0.33 eV (29% of the mean size) in rev-vdW-DF2, 0.49 (43%) in r²SCAN+rVV10, 0.33 (29%) in optB88-vdW and 0.29 (25%) in RPBE. In rev-vdW-DF2, all of them were too strong. RPBE's error is mostly that of NH₃ and two alkanes, which it binds too weakly or not at all. In rev-vdW-DF2, 7 differences between them of over 0.2 eV (0.61 on average) were 25% off, and 100% had the right sign. So rev-vdW-DF2 missed our pass mark (0.2 eV and 25%, with differences under 50% off and 85% right in sign). Trends between faces are barely tested. No measured case had a halogen, a precursor or a large ligand, or was on Mo or a compound.", "In all 26 whole reactions that were checked against tabulated enthalpies (of metal halides, carbonyls and RuO₄), all four methods put the way from the gaseous precursor to the film too far uphill, by a mean 1.6 to 1.9 eV a molecule (47% to 57% of the mean size). Their spread doesn't show this error, and how it's shared among the steps is unknown.", "A random 75 early fragments were searched again, about three times as hard and from another seed. In rev-vdW-DF2 that found a state over 0.1 eV lower (3% of a mean formation energy) in 6 of them, by at most 0.8 eV. The larger ones among them had had about 50 to 65 starts on PET-MAD, where later ones have 112."], "first_starts_that_became_something_else_on_PET-MAD": {"TiHCl2* + CH3*": 1}, "formation_energy_eV": {"reaction": "Ti(solid) + CH4(g) + 2 HCl(g) → TiH(CH3)Cl2* + H2(g)", "rev-vdW-DF2": -3.93, "r²SCAN+rVV10": -4.22, "optB88-vdW": -4.11, "RPBE": -2.78, "range": "1.44 eV, 38% of their mean size (0.29 eV without RPBE)", "signs": "agree"}, "in_rev-vdW-DF2": {"bonded": "Ti to 4 Al and 1 Ti; C to 1 Al; Cl to 1 Al (×2); H to 1 Al", "bonds_to_the_slab_Å": {"Ti1–Ti(s)": [2.69], "Ti1–Al(s)": [2.74, 2.79, 2.98, 2.98], "C2–Al(s)": [2.15], "Cl6–Al(s)": [2.38], "Cl7–Al(s)": [2.43], "H8–Al(s)": [1.73]}, "own_bonds_Å": {"Ti1–C2": 2.31, "C2–H3": 1.12, "C2–H4": 1.1, "C2–H5": 1.1, "Ti1–Cl6": 2.45, "Ti1–Cl7": 2.4, "Ti1–H8": 1.86}, "bader_charge_e": -1.68, "bader_charges_e": {"Ti1": 1.18, "C2": -0.71, "H3": -0.02, "H4": 0.03, "H5": 0.03, "Cl6": -0.77, "Cl7": -0.75, "H8": -0.67}, "work_function_eV": {"clean": 4.3, "with_it": 4.36}, "d_band_centre_of_the_bonded_atoms_when_clean_eV": 1.23, "largest_move_of_a_slab_atom_Å": 0.13, "poses_and_their_eV_above_it_on_the_structures_mesh": [["Ti to 4 Al and 1 Ti; C to 1 Al; Cl to 1 Al (×2); H to 1 Al", 0.0], ["Ti to 4 Al and 1 Ti; C to 1 Al; Cl to 1 Al (×2); H to 1 Al", 0.09]], "structure_Å": "Ti1 0.00 0.00 1.40; C2 1.35 -1.67 2.25; H3 0.62 -1.30 3.01; H4 1.30 -2.77 2.39; H5 2.35 -1.33 2.56; Cl6 1.63 1.57 2.34; Cl7 -1.69 1.42 2.33; H8 -1.21 -1.38 1.66; Ti(s) 0.01 0.15 -1.28; Al(s) -1.41 -2.00 0.06; Al(s) 1.39 2.28 0.08; Al(s) 1.40 -1.99 0.12; Al(s) -1.39 2.27 0.07"}, "run_times": ["a search for a fragment's poses with the learned potential PET-MAD (92 atoms): 421 s on 16 vCPUs (AMD EPYC).", "relaxations with a learned potential, and not DFT (92 atoms): 23 s on one shared H100.", "rev-vdW-DF2 relaxation of a slab, 3 runs (84 to 92 atoms): 22 to 133 s each on 16 vCPUs (AMD EPYC, Intel Xeon).", "rev-vdW-DF2 single point on a slab, with a search for lower electronic states, 3 runs (84 to 92 atoms): 16 to 247 s each on 16 vCPUs (AMD EPYC).", "r²SCAN+rVV10 single point on a slab, with a search for lower electronic states, 2 runs (84 to 92 atoms): 87 to 168 s each on 16 vCPUs (AMD EPYC, Intel Xeon).", "optB88-vdW single point on a slab, with a search for lower electronic states, 2 runs (84 to 92 atoms): 23 to 47 s each on 16 vCPUs (AMD EPYC).", "RPBE single point on a slab, with a search for lower electronic states, 2 runs (84 to 92 atoms): 21 to 77 s each on 16 vCPUs (AMD EPYC, Intel Xeon).", "rev-vdW-DF2 force constants of an adsorbate by finite differences in the DFT code, 2 runs (92 atoms): 289 to 296 s each on 16 vCPUs (AMD EPYC)."]}